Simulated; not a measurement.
{"material": "amorphous Y₀.₇Al₀.₃O₁.₀₉N₀.₂₇ on GaSb", "family": "amorphous insulators on silicon, germanium and other cubic channels", "design": {"channel": "GaSb", "host": "Y", "guest": "Al", "share": 0.3, "nitrogen": 0.2}, "what": "one cell of amorphous Y₀.₇Al₀.₃O₁.₀₉N₀.₂₇", "formula": "Al13Y31N12O48", "method": "Quenched from the melt with the learned potential PET-MAD, which also gave the vibrations, and relaxed with its cell in r²SCAN (our DFT code). The gap with vibrations is from one snapshot, so its difference from the gap at rest is noisy. A gap is at Γ. It passes over one filled level for every 20 anions, and up to as many empty ones that are spread over fewer than ten atoms. The optical permittivity is from r²SCAN in VASP.", "check_against_measurements": {"summary": "This method failed its check, against internal photoemission from one group on 12 channels and photoemission from seven groups on silicon. Between channels, a change in the insulator's conduction edge over the channel's valence edge was 0.68 eV off (root mean square), where 0.5 was allowed and predicting no change gives 0.70. A change of insulator was 0.69 eV off for electrons, against 0.64, and 0.87 for holes, against 0.92. Without silica, both were about twice as far off as predicting no change. Against internal photoemission, the conduction edges of insulators other than silica lay 0.5 eV too low on silicon, on average, and 0.5 eV too high on germanium. Barriers for holes were 0.7 eV too high on average, and Al₂O₃'s and HfO₂'s on silicon 0.9 to 2.3 eV too high. Nine of the alloy channels weren't compared, SiGe among them. The channel's gap, which the barrier for electrons subtracts, is unchecked, as are the density, the permittivity and the bonds.", "properties": {}}, "caveats": ["By our own rule, a cell is partly crystallised if its cations' strongest Bragg peak is over half a perfect crystal's. Glassy ones have 0.15 to 0.4 of it, and some lie between.", "The hybrid's gaps of these glasses can miss those of real films by about 2 eV either way. Silica's is 9.9 eV against a measured 8.9 (Afanas'ev and Stesmans, 2000)."], "quench_ps": 13.8, "partly_crystallised": false, "density_g_cm3": 4.626, "optical_permittivity_zz": 4.053, "gap_ev": {"r2scan": 3.292, "hse06": 4.071, "dielectric_dependent_pbe0": 4.771, "dielectric_dependent_pbe0_with_vibrations": 4.608}, "cations": {"Al": {"anions_around": 4.077, "median_bond_angstrom": 1.826}, "Y": {"anions_around": 6.258, "median_bond_angstrom": 2.316}}, "largest_force_left_ev_angstrom": 0.033, "structure_from_learned_potential": {"lattice_angstrom": [[11.312, 0.0, 0.0], [0.0, 11.312, 0.0], [0.0, 0.0, 11.312]], "sites_fractional": [["Al", 0.4062, 0.9921, 0.5792], ["O", 0.3339, 0.4536, 0.7147], ["O", 0.9658, 0.5541, 0.8613], ["Al", 0.7059, 0.0247, 0.3629], ["Y", 0.1908, 0.1533, 0.6832], ["N", 0.0205, 0.5499, 0.5872], ["O", 0.7142, 0.8859, 0.984], ["Y", 0.4169, 0.5942, 0.6024], ["O", 0.2562, 0.958, 0.6187], ["O", 0.9821, 0.3937, 0.1084], ["O", 0.3738, 0.2379, 0.8778], ["Y", 0.4664, 0.0597, 0.8567], ["O", 0.6278, 0.1616, 0.3824], ["N", 0.5516, 0.6634, 0.0062], ["Y", 0.6877, 0.7753, 0.1455], ["Al", 0.9053, 0.0, 0.5553], ["Y", 0.2086, 0.4959, 0.1044], ["O", 0.1169, 0.2799, 0.8421], ["Al", 0.5377, 0.8217, 0.4056], ["Y", 0.7052, 0.0955, 0.0629], ["O", 0.4464, 0.8819, 0.9182], ["Al", 0.2222, 0.2083, 0.9382], ["Y", 0.1376, 0.9679, 0.0734], ["O", 0.2255, 0.5521, 0.9191], ["N", 0.2719, 0.638, 0.4771], ["O", 0.1093, 0.8243, 0.3696], ["O", 0.9137, 0.8431, 0.5491], ["Y", 0.3894, 0.7743, 0.0699], ["O", 0.0432, 0.6083, 0.0839], ["O", 0.4326, 0.4704, 0.1082], ["O", 0.8414, 0.1612, 0.1816], ["O", 0.4202, 0.421, 0.4401], ["Y", 0.2136, 0.4407, 0.467], ["Al", 0.0129, 0.412, 0.2626], ["O", 0.7785, 0.0382, 0.6494], ["Y", 0.7268, 0.429, 0.786], ["N", 0.8096, 0.3971, 0.4776], ["O", 0.1312, 0.3288, 0.609], ["Y", 0.1117, 0.722, 0.5504], ["Al", 0.9071, 0.529, 0.4721], ["O", 0.2966, 0.9241, 0.1808], ["Al", 0.6486, 0.9596, 0.6116], ["Y", 0.4498, 0.5555, 0.2822], ["Y", 0.2033, 0.2236, 0.2275], ["Y", 0.6518, 0.4871, 0.0684], ["O", 0.5795, 0.4452, 0.6426], ["Y", 0.654, 0.511, 0.48], ["N", 0.5162, 0.9392, 0.6899], ["O", 0.403, 0.1555, 0.6164], ["Y", 0.8862, 0.6763, 0.71], ["Y", 0.0624, 0.723, 0.9273], ["Al", 0.9436, 0.128, 0.2896], ["Y", 0.2936, 0.7818, 0.3345], ["O", 0.5594, 0.4089, 0.8928], ["O", 0.9063, 0.82, 0.829], ["O", 0.8575, 0.0535, 0.404], ["O", 0.8523, 0.2718, 0.7411], ["N", 0.4186, 0.9451, 0.4233], ["N", 0.0337, 0.0899, 0.574], ["O", 0.9639, 0.2776, 0.337], ["O", 0.4256, 0.691, 0.7677], ["O", 0.2909, 0.6511, 0.1938], ["N", 0.5051, 0.7803, 0.2478], ["O", 0.2448, 0.0579, 0.8594], ["N", 0.6751, 0.8965, 0.4664], ["O", 0.6642, 0.9796, 0.2204], ["O", 0.9614, 0.5464, 0.3262], ["Y", 0.6, 0.7698, 0.8523], ["O", 0.2468, 0.186, 0.4237], ["Y", 0.9485, 0.281, 0.5648], ["Y", 0.4163, 0.5415, 0.8967], ["Y", 0.161, 0.0146, 0.4382], ["O", 0.8051, 0.6118, 0.096], ["Y", 0.4721, 0.3107, 0.7281], ["Y", 0.4635, 0.0081, 0.223], ["O", 0.1417, 0.73, 0.739], ["O", 0.7169, 0.6244, 0.767], ["O", 0.5116, 0.0882, 0.0427], ["O", 0.3993, 0.1938, 0.2367], ["O", 0.6228, 0.1785, 0.7944], ["O", 0.1077, 0.1533, 0.0415], ["O", 0.633, 0.478, 0.283], ["Al", 0.7745, 0.1385, 0.7793], ["Y", 0.741, 0.3029, 0.295], ["O", 0.2212, 0.8197, 0.9675], ["N", 0.9752, 0.8617, 0.0633], ["Y", 0.458, 0.2802, 0.0616], ["N", 0.1717, 0.4079, 0.2822], ["Y", 0.9525, 0.2496, 0.9616], ["O", 0.5363, 0.6743, 0.4665], ["Y", 0.4358, 0.2262, 0.4242], ["Al", 0.9161, 0.5204, 0.0225], ["Y", 0.1324, 0.4707, 0.7612], ["Al", 0.8685, 0.9166, 0.9464], ["N", 0.8457, 0.0823, 0.9146], ["O", 0.2617, 0.3078, 0.0587], ["O", 0.0804, 0.0638, 0.2655], ["O", 0.8088, 0.4114, 0.9616], ["Al", 0.8003, 0.789, 0.4513], ["O", 0.8158, 0.7799, 0.3], ["O", 0.6459, 0.2879, 0.1222], ["Y", 0.9805, 0.7297, 0.2214], ["Y", 0.2932, 0.8459, 0.7896], ["O", 0.7992, 0.6443, 0.5098]]}, "structure_after_r2scan": {"lattice_angstrom": [[11.554, 0.285, -0.208], [0.285, 11.222, 0.053], [-0.208, 0.053, 11.205]], "sites_fractional": [["Al", 0.4176, 0.9874, 0.5831], ["O", 0.3335, 0.4563, 0.716], ["O", 0.9674, 0.5508, 0.8615], ["Al", 0.7102, 0.0275, 0.3607], ["Y", 0.2043, 0.1566, 0.6734], ["N", 0.0173, 0.555, 0.5909], ["O", 0.7108, 0.885, 0.9773], ["Y", 0.4125, 0.5932, 0.6032], ["O", 0.2711, 0.9569, 0.6159], ["O", 0.9716, 0.3829, 0.1055], ["O", 0.3756, 0.2408, 0.8775], ["Y", 0.47, 0.0577, 0.8544], ["O", 0.6313, 0.165, 0.3896], ["N", 0.5485, 0.661, 0.0066], ["Y", 0.6869, 0.7759, 0.1421], ["Al", 0.9138, 0.0004, 0.5598], ["Y", 0.2132, 0.4951, 0.1074], ["O", 0.1193, 0.282, 0.8336], ["Al", 0.5414, 0.826, 0.4042], ["Y", 0.7065, 0.101, 0.065], ["O", 0.4382, 0.8824, 0.9189], ["Al", 0.2256, 0.2055, 0.9326], ["Y", 0.1236, 0.9629, 0.0898], ["O", 0.2233, 0.5582, 0.9207], ["N", 0.2635, 0.6349, 0.4806], ["O", 0.1151, 0.8285, 0.3672], ["O", 0.9193, 0.8417, 0.5483], ["Y", 0.3872, 0.7755, 0.0733], ["O", 0.0414, 0.5982, 0.0851], ["O", 0.4253, 0.4712, 0.1054], ["O", 0.8287, 0.1577, 0.1992], ["O", 0.412, 0.415, 0.4266], ["Y", 0.2155, 0.4377, 0.4599], ["Al", 0.0063, 0.4064, 0.2597], ["O", 0.7871, 0.0362, 0.6517], ["Y", 0.7205, 0.4239, 0.777], ["N", 0.8098, 0.4042, 0.4963], ["O", 0.1359, 0.3324, 0.6022], ["Y", 0.1049, 0.7236, 0.5509], ["Al", 0.9053, 0.5308, 0.4744], ["O", 0.2935, 0.9302, 0.1867], ["Al", 0.6604, 0.9609, 0.6116], ["Y", 0.4548, 0.5508, 0.2804], ["Y", 0.2056, 0.2167, 0.2224], ["Y", 0.6556, 0.4868, 0.0624], ["O", 0.5696, 0.4437, 0.6341], ["Y", 0.6573, 0.5249, 0.4878], ["N", 0.536, 0.9349, 0.6926], ["O", 0.4093, 0.1514, 0.6227], ["Y", 0.8806, 0.6718, 0.7109], ["Y", 0.0637, 0.7201, 0.9281], ["Al", 0.9402, 0.131, 0.302], ["Y", 0.2982, 0.7791, 0.3439], ["O", 0.5583, 0.4121, 0.8889], ["O", 0.9015, 0.8164, 0.8283], ["O", 0.8587, 0.0508, 0.41], ["O", 0.8557, 0.2658, 0.7473], ["N", 0.4259, 0.9507, 0.4243], ["N", 0.0405, 0.088, 0.5734], ["O", 0.9531, 0.2822, 0.3463], ["O", 0.4181, 0.6954, 0.7667], ["O", 0.2928, 0.6528, 0.1988], ["N", 0.5093, 0.7871, 0.2433], ["O", 0.2574, 0.0624, 0.8466], ["N", 0.6785, 0.8978, 0.4643], ["O", 0.6635, 0.9813, 0.2191], ["O", 0.9543, 0.5399, 0.3277], ["Y", 0.5907, 0.7679, 0.8465], ["O", 0.2509, 0.1827, 0.4257], ["Y", 0.9541, 0.284, 0.5742], ["Y", 0.4113, 0.5447, 0.8977], ["Y", 0.1666, 0.014, 0.4379], ["O", 0.8051, 0.6098, 0.0929], ["Y", 0.4739, 0.3111, 0.7306], ["Y", 0.4647, 0.0036, 0.2172], ["O", 0.138, 0.7376, 0.74], ["O", 0.7105, 0.6213, 0.7539], ["O", 0.5156, 0.0896, 0.0409], ["O", 0.4002, 0.1924, 0.2365], ["O", 0.6289, 0.1811, 0.7935], ["O", 0.1159, 0.1459, 0.0308], ["O", 0.6361, 0.4841, 0.2886], ["Al", 0.7775, 0.1353, 0.7816], ["Y", 0.7374, 0.3049, 0.3054], ["O", 0.2124, 0.8257, 0.9735], ["N", 0.9701, 0.8541, 0.0662], ["Y", 0.4558, 0.2803, 0.064], ["N", 0.163, 0.4001, 0.2765], ["Y", 0.956, 0.2492, 0.9472], ["O", 0.5203, 0.6793, 0.464], ["Y", 0.4385, 0.2176, 0.4253], ["Al", 0.914, 0.5176, 0.0182], ["Y", 0.1357, 0.4733, 0.7585], ["Al", 0.8625, 0.9117, 0.9468], ["N", 0.8491, 0.0805, 0.9219], ["O", 0.26, 0.3044, 0.0559], ["O", 0.0757, 0.0721, 0.2668], ["O", 0.806, 0.4147, 0.9523], ["Al", 0.8068, 0.7952, 0.4471], ["O", 0.82, 0.7824, 0.2957], ["O", 0.6417, 0.2927, 0.1259], ["Y", 0.9796, 0.7231, 0.2206], ["Y", 0.2806, 0.8539, 0.7952], ["O", 0.7984, 0.6513, 0.5068]]}, "run_times": ["r²SCAN and HSE06 on the channel's crystal in our DFT code (8 atoms): 64 s on 16 vCPUs (AMD EPYC).", "melt, quench and vibrations of the glass with PET-MAD, 6 runs (104 atoms): 1,314 to 2,002 s each on 4 vCPUs (AMD EPYC, Intel Xeon).", "r²SCAN relaxation of the glass in our DFT code, 6 runs (104 atoms): 103 to 409 s each on 16 vCPUs (AMD EPYC, Intel Xeon).", "levels of the glass in our DFT code, once with HSE06 and twice with dielectric-dependent PBE0, 6 runs (104 atoms): 169 to 601 s each on 16 vCPUs (AMD EPYC, Intel Xeon).", "melt and quench of the insulator on the channel with PET-MAD, 10 runs (262 atoms): 1,198 to 1,635 s each on 16 vCPUs (AMD EPYC).", "r²SCAN relaxation of the stack in our DFT code, 10 runs (262 atoms): 307 to 799 s each on 16 vCPUs (AMD EPYC, Intel Xeon)."]}